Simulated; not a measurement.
{"formula": "CdGa2S4", "space_group": "I-4", "property": "relaxed structure and ground state", "method": {"name": "SCAN", "program": "VASP 6.6.1", "in_general": "The crystal is relaxed with density functional theory in VASP, a plane-wave PAW code, using SCAN, a meta-GGA functional, with spin. DFT starts from a learned potential's guess (PET-MAD or PET-OMat) where that lies near the starting structure, and from the starting structure too where the guess goes far. A few collinear magnetic orders are tried wherever a moment survives, and the relaxation keeps the starting symmetry unless such an order lowers it. All this is at 0 K, for perfectly ordered crystals, without zero-point energy, spin–orbit coupling, a Hubbard U or long-range dispersion forces. VASP gives the energies, forces and stresses, and our own optimiser moves the atoms and the cell, with the stress corrected for the finite cutoff."}, "values": {"volume_Å3_per_atom": 22.67, "density_g_per_cm3": 3.98, "formation_energy_eV_per_atom": -0.809, "band_gap_eV": 2.69, "least_direct_gap_eV": 2.69, "magnetic_order": "none"}, "structure": {"cell": {"a": 5.574, "c": 10.218}, "sites": [["Cd", "2a", 0, 0, 0], ["Ga", "2b", 0, 0, 0.5], ["Ga", "2c", 0, 0.5, 0.25], ["S", "8g", 0.2328, 0.2285, 0.6354]], "relaxed_in": "SCAN", "starting_structure": "a measured one from the Crystallography Open Database", "before_relaxation": {"space_group": "I-4", "cell": {"a": 5.576, "c": 10.074}, "sites": [["Cd", "2a", 0, 0, 0], ["Ga", "2b", 0, 0, 0.5], ["Ga", "2c", 0, 0.5, 0.25], ["S", "8g", 0.23, 0.24, 0.64]]}}, "measured": ["Measured at an unlisted temperature: a = 5.576 Å and c = 10.074 Å (Hahn et al., Zeitschrift für anorganische und allgemeine Chemie 279, 241, 1955; COD 1537372). The relaxed volume is 1.4% larger. In the measured cell, the relaxed fractional coordinates put every atom within 0.09 Å of its measured place."], "notes_on_the_results": {"notes": ["Relaxed CdGa₂S₄: space group I-4, 7 atoms in the primitive cell, 22.67 Å³ per atom, 3.98 g/cm³", "Neighbours: Cd has 4 S at 2.53 Å [CdS₄ tetrahedron, angles 107 to 114°]. Ga1 has 4 S at 2.28 Å [GaS₄ tetrahedron, angles 105 to 112°]. Ga2 has 4 S at 2.28 Å [GaS₄ tetrahedron, angles 105 to 118°]. S has 2 Ga at 2.28 Å (112° apart) and 1 Cd at 2.53 Å. The shortest Cd–Ga distance is 3.78 Å and Ga–Ga 3.78 Å.", "Formation energy: −0.809 eV per atom, from hcp Cd (space group P6_3/mmc), α-Ga (space group Cmce) and orthorhombic S₈ (space group Fddd).", "Magnetism: no moments survive from a start with parallel spins.", "Band gap (SCAN): 2.69 eV, direct, at Γ."]}, "run_times": {"this_calculation": ["VASP, SCAN single point, 2 runs (7 atoms): 5.3 min (128 k-points) and 26 min (32 k-points, spin-polarised, light settings) on 4 vCPUs (Intel Xeon).", "The learned potential PET-OMat, finite-difference Hessian to precondition DFT's relaxation (7 atoms): 10 s on 4 vCPUs (Intel Xeon).", "VASP, SCAN relaxation (7 atoms, 32 k-points, 3 steps): 4.7 min on 16 vCPUs (AMD EPYC).", "VASP, SCAN single point with band energies (7 atoms, 4×4×4 k-mesh, bands at 173 k-points): 7.4 min on 16 vCPUs (AMD EPYC).", "Together these used 5.3 vCPU-hours."]}}